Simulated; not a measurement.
{"formula": "CaAg8Ga4", "space_group": "I4/mmm", "property": "relaxed structure and formation energy", "method": {"name": "r²SCAN", "program": "dft", "known_error": "On alloys and other crystals with few anions or none in our tests, it missed measured formation enthalpies by 0.05 eV per atom and volumes by 1.5% on average. Its competing phases and elements may have used any of our builds. Put on one zero, their energies agreed within 0.13 meV per atom in nine of ten, but about one magnetic run in fifty ended in another state."}, "notes": ["A learned potential took the relaxation's first steps, and DFT finished it. No distortion of lower symmetry was looked for, except any that an order of spins or orbitals brings, so the crystal may be unstable against one.", "The hull is built from a list of measured and predicted phases of these elements, in the same method. Most of those were relaxed by a learned potential and then loosely by DFT, which in a few left the potential's cell as it was.", "In our tests the cohesive energies of 22 transition metals missed by 0.4 eV per atom on average, and a compound carries its elements' errors in proportion.", "The states at the Fermi level are averaged over about 0.1 eV.", "A label such as Ag1 counts that element's sites, in the structure's order.", "The formation energy is relative to fcc Ca, fcc Ag and α-Ga.", "Our list of phases has no other structure of this formula, so none was compared."], "structure": {"cell": {"a": 9.356, "c": 5.296}, "sites": [["Ca", "2a", 0, 0, 0], ["Ag", "8i", 0.3485, 0, 0], ["Ag", "8j", 0.2824, 0.5, 0], ["Ga", "8f", 0.25, 0.25, 0.25]], "relaxed_in": "r²SCAN", "before_relaxation": {"source": "a calculated one from the Alexandria database", "space_group": "I4/mmm", "cell": {"a": 9.483, "c": 5.32}, "sites": [["Ca", "2a", 0, 0, 0], ["Ag", "8i", 0.3489, 0, 0], ["Ag", "8j", 0.2837, 0.5, 0], ["Ga", "8f", 0.25, 0.25, 0.25]]}}, "values": {"formation_energy_eV_per_atom": -0.132, "energy_above_hull_meV_per_atom": 31, "cohesive_energy_eV_per_atom": 2.93, "band_gap_eV": 0.0, "states_at_fermi_level_per_eV_per_atom": 0.25, "unenhanced_sommerfeld_coefficient_mJ_per_K2_per_mol_of_atoms": 0.59, "density_g_per_cm3": 8.47, "volume_Å3_per_atom": 17.83, "magnetic_order": "none", "dimensions_of_bonding": 3, "is_polar": false, "nearest_neighbours_Å": {"Ga–Ga": 2.65, "Ag–Ga": 2.7, "Ag–Ag": 2.83, "Ca–Ag": 3.26}, "neighbours": {"Ca": "12 Ag (4 at 3.26 and 8 at 3.34 Å) and 8 Ga at 3.56 Å", "Ag1": "9 Ag at 2.83 to 3.32 Å, 4 Ga at 2.84 Å and 1 Ca at 3.26 Å", "Ag2": "4 Ga at 2.70 Å, 6 Ag (2 at 2.88, 2 at 2.92 and 2 at 3.00 Å) and 2 Ca at 3.34 Å [distorted icosahedron]", "Ga": "2 Ga at 2.65 Å, 8 Ag (4 at 2.70 and 4 at 2.84 Å) and 2 Ca at 3.56 Å [icosahedron]"}, "lowest_mixture_of_other_formulas": [{"formula": "Ag", "share_of_atoms": 0.615}, {"formula": "CaGa4", "space_group": "I4/mmm", "share_of_atoms": 0.385, "formation_energy_eV_per_atom": -0.422, "structure_is_from": "the Materials Project"}], "energy_above_that_mixture_meV_per_atom": 31}, "notes_on_the_results": {"notes": ["The relaxed crystal is itself among the listed phases, one from Alexandria.", "No lower state came from starting with parallel spins."]}, "run_times": {"relaxation_and_ground_state": ["The learned potential PET-MAD, first guess at the structure, which DFT may not use (13 atoms): 14 s on 4 vCPUs (Intel Xeon).", "r²SCAN single point, 5 runs (13 atoms): from 10 s (45 k-points, spin-polarised) to 21 s (384 k-points) on 4 vCPUs (AMD EPYC), summing to 79 s.", "r²SCAN relaxation, 2 runs (13 atoms, 4 steps): 8 s (160 k-points) and 13 s (384 k-points) on 16 vCPUs (AMD EPYC).", "r²SCAN single point with band energies (13 atoms, 180 k-points, bands at 129 k-points): 17 s on 16 vCPUs (AMD EPYC).", "Together these used 16 vCPU-minutes."]}}